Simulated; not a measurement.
{"formula": "Pd6SnTe2", "space_group": "I4mm", "property": "Bader charges", "method": {"name": "r²SCAN, with Bader's analysis of the density", "program": "our DFT code", "known_error": "In our tests on over 100 crystals, our DFT code's and VASP's mean charges of an element differed by 0.01 e in the median, and by about 0.3 e at most, in perchlorates, where our DFT code's match a calculation with all the electrons."}, "notes": ["Sites are numbered by element in the order of the structure's list, and are given only where an element's atoms differ by 0.05 e or more.", "A Bader charge is not an oxidation state: in a salt it's usually smaller, and in an alloy it also counts how the atoms share the space.", "Our own script averages the atoms' charges, and gives any maximum of the density on a bond between two like atoms of a non-metal or metalloid to those atoms.", "Electrons between the atoms, as in an electride, count as an atom's unless the density has a maximum there.", "The values leave out spin–orbit coupling."], "values": {"mean_charges_e": {"Pd": -0.2, "Sn": 0.87, "Te": 0.18}, "charges_of_unlike_sites_e": {"Pd1": -0.28, "Pd2": -0.11, "Pd3": -0.2, "Pd4": -0.21}, "mean_basin_volumes_Å3": {"Pd": 17.0, "Sn": 15.7, "Te": 26.6}}, "structure": {"cell": {"a": 4.051, "c": 20.812}, "sites": [["Pd", "2a", 0, 0, 0], ["Pd", "2a", 0, 0, 0.3009], ["Pd", "4b", 0, 0.5, 0.094], ["Pd", "4b", 0, 0.5, 0.4053], ["Sn", "2a", 0, 0, 0.4981], ["Te", "2a", 0, 0, 0.1752], ["Te", "2a", 0, 0, 0.8169]], "relaxed_in": "r²SCAN", "starting_structure": "a calculated one from the Alexandria database"}, "ground_state": {"method": "r²SCAN", "program": "our DFT code", "energy_above_hull_meV_per_atom": 16, "magnetic_order": "none"}, "run_times": {"this_property": ["Our DFT code, r²SCAN single point with Bader charges (9 atoms, 576 k-points): 34 s on 4 vCPUs (AMD EPYC)."]}}